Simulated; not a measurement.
{"formula": "BaCa2CuF8", "space_group": "P-1", "property": "magnetic ordering temperature, exchange couplings and magnons", "method": {"name": "r²SCAN+U (U = 3 eV on Cu) fit to collinear orders' energies, with a classical Monte Carlo", "program": "The DFT code and UppASD 6.0.2", "known_error": "Our tests had too few crystals with such spins to give its error."}, "notes": ["These values belong to the calculated collinear order, which may well not be the real one, and another order would have others.", "The couplings are from the energies of collinear orders, with the relaxed crystal held. 14 runs were made, in cells of up to 24 atoms. The k-meshes have 30 to 36 points.", "The Curie–Weiss temperature is much rougher than an ordering temperature, and can have the wrong sign where couplings compete.", "With the same couplings, quantum spins S would have mean-field and Curie–Weiss temperatures (S + 1)/S times as large as these classical ones.", "With a U the couplings and magnons may still be too strong. Classical spins order too low, which can hide that in the temperature.", "The remaining notes are on the crystal's structure and ground state.", "In our tests on five chlorides and bromides, the gap in r²SCAN with a U was up to 1.5 eV too narrow. We have tested no fluoride, whose gap may be several eV too narrow.", "r²SCAN+U can choose the wrong magnetic order, or give one to a crystal that really has none."], "caution": "Some of these results are doubtful; see the notes after them.", "values": {"neel_temperature_K": null}, "structure": {"cell": {"a": 4.297, "b": 5.472, "c": 7.67, "alpha": 89.72, "beta": 84.87, "gamma": 87.16}, "sites": [["Ba", "1a", 0, 0, 0], ["Ca", "2i", 0.4425, 0.5008, 0.2611], ["Cu", "1b", 0, 0, 0.5], ["F", "2i", 0.0629, 0.3603, 0.7601], ["F", "2i", 0.2002, 0.1313, 0.2987], ["F", "2i", 0.3233, 0.7394, 0.5095], ["F", "2i", 0.4962, 0.7299, 0.9993]], "relaxed_in": "r²SCAN+U (U = 3 eV on Cu)", "starting_structure": "a calculated one from the Alexandria database"}, "ground_state": {"method": "r²SCAN+U", "program": "dft", "energy_above_hull_meV_per_atom": 89, "magnetic_order": "antiferromagnetic", "kind_of_order_is_decided_in_this_method": false}, "notes_on_the_results": {"notes": ["Without a U, this fit gave KCuF₃ five times its measured temperature, so with spins on Cu none of the figures below is given as a value.", "They are fitted to E = −Σ J e·e over pairs of unit vectors, so a positive J favours parallel spins. There are 5 couplings, out to 8.4 Å, which take in those of longer bonds. Of the couplings, 3 are too small to tell from none, and taken as none. The fit has no separate term for one bond within that reach, at 7.12 Å, so its coupling is either missing or taken in by others. The fit misses the energies by 0.00 meV per spin, where those energies span 0.39 meV per spin. The spins are Cu 1.0 μB, by the orders' net moments.", "The chief couplings in meV, each with the first atom's number of such neighbours and how their spins lie: Cu–Cu −0.19 (2 at 6.79 Å, opposed), 0.00 (2 at 7.67 Å, opposed).", "All of one atom's couplings add up to: Cu +0.38 meV. In such a sum each counts as positive where it favours this order. In the model, parallel spins lie 0.38 meV per spin above this order, with the structure held.", "In the model this order is stable against every small turn, so no spiral, canting or other order lies lower.", "In a classical Monte Carlo (UppASD) it orders at 0.18 K, against 1.5 K in mean field. Its couplings of over a twentieth of the strongest join the spins only into chains. The Monte Carlo's figure then rests on what little holds the order together, and on the shape of the sample that was simulated, so it isn't given as a value. Whether and where the real crystal orders would also depend on quantum fluctuations and on the anisotropy, which is left out. The Curie–Weiss temperature is −1.5 K for these classical spins.", "Magnons, by UppASD's linear spin-wave theory without anisotropy: their band is 0.77 meV wide, and long waves travel at 0.78 km/s in the fastest direction. The long waves' speed in the slowest direction couldn't be settled.", "The remaining notes are on the crystal's structure and ground state.", "The magnetic order is undecided, since the lowest states are too close to rank with confidence.", "The gap depends on the order: in r²SCAN+U and on the same k-points, another state, with a net moment of 1.0 μB per formula unit, has a gap that is 0.13 eV narrower."]}, "run_times": {"this_property": ["r²SCAN+U single point, 14 runs (24 atoms, spin-polarised): from 14 s (36 k-points) to 17 s (30 k-points) on 16 vCPUs, summing to 3.5 min.", "UppASD, classical Heisenberg Monte Carlo temperature scan with the model's ground state and spin waves (2 spins and 4 couplings per cell, supercells of some thousands of spins): 16 s on 16 vCPUs (AMD EPYC).", "Together these used 61 vCPU-minutes."]}}